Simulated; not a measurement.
{"formula": "SnGeS3", "space_group": "P2_1/c", "property": "point defect", "of": {"defect": "Al on Ge's site"}, "method": {"name": "r²SCAN+rVV10 supercell at one k-point, searched from several starting structures in PBEsol, corrected for its size, and set against HSE06's band edges", "program": "VASP 6.6.1, with our DFT code for the band edges and the permittivity, and pydefect 0.10.1 for the correction", "known_error": "Twenty-four acceptors' levels were 0.26 eV from measured ones on average, and mostly too deep, and localised holes were up to 0.8 eV too deep; formation energies were 0.5 eV off for Schottky and Frenkel pairs, nearly all in halides, and a like calculation of neutral oxygen vacancies was 0.8 eV off."}, "notes": ["Charges from +1 to −1 were calculated, in a supercell of 60 atoms whose images lie 10.1 Å apart. There, at one mean-value k-point, away from Γ, VASP relaxed eight defect structures with PBEsol, and then, with r²SCAN+rVV10, the best at each charge that the defect held. A relaxation stops, often at its first step in the second functional, once it is predicted to gain under 4 meV more in the first or 8 meV in the second, and that gain is counted. One that runs out of steps may have up to 50 meV left. The size correction (after Kumagai and Oba) uses a static permittivity of 9 to 57 by axis.", "Only the nearest neighbours are listed, so longer bonds may be left out.", "The remaining notes are on the crystal's structure and ground state.", "The gap in r²SCAN+rVV10 is typically 20 to 30% too narrow, by our tests."], "caution": "Some of these results are doubtful; see the notes after them.", "values": {"host_band_gap_eV": 2.17, "stable_charges": [0, -1], "further_charges_may_be_stable": true, "transition_levels": [{"charges": "0/-1", "above_valence_band_eV": 0.2, "below_conduction_band_eV": 1.97}], "formation_energy_with_fermi_level_at_valence_band_top_eV": {"0": 0.66, "-1": 0.86}, "formation_energy_with_fermi_level_in_mid_gap_eV": -0.22, "growth_for_these_energies": {"favours_the_defect": "most", "chemical_potentials_from_elements_at_0_K_eV": {"Al": -2.4, "Ge": -0.21}, "in_equilibrium_with": ["solid Al₂S₃ from the Materials Project", "solid SnS₂ from the Materials Project", "solid Al₂Sn₂S₅ (structure by analogy)"]}, "unpaired_electrons": {"0": 1, "-1": 0}}, "structure": {"cell": {"a": 7.312, "b": 10.14, "c": 6.849, "beta": 105.2}, "sites": [["Sn", "4e", 0.1234, 0.0802, 0.2743], ["Ge", "4e", 0.3177, 0.7093, 0.4966], ["S", "4e", 0.0529, 0.6769, 0.9196], ["S", "4e", 0.2225, 0.5054, 0.415], ["S", "4e", 0.4907, 0.2159, 0.6873]], "relaxed_in": "r²SCAN+rVV10", "starting_structure": "a measured one from the Crystallography Open Database"}, "ground_state": {"method": "r²SCAN+rVV10", "program": "our DFT code", "energy_above_hull_meV_per_atom": 0, "magnetic_order": "none"}, "notes_on_the_results": {"notes": ["Aligned by the mean electrostatic potential, HSE06's valence-band top lies 0.22 eV below r²SCAN+rVV10's, and its conduction-band bottom 0.28 eV above r²SCAN+rVV10's, whose gap is 1.67 eV with the supercell's settings. These values leave out spin–orbit coupling, which hardly changes the ground state's gap. Unless it is said below, a deep level stays put while those edges move, so its depth changes by that edge's shift.", "At the level (0/−1) the hole is localised on a single Sn (one with 5 S neighbours). Its energy is taken from the orbital that it empties, in the distorted cell with that orbital filled, since r²SCAN would spread it out, and moves with the valence-band top from r²SCAN to HSE06. In our tests holes that spread this far over their neighbours came out 0.2 to 0.3 eV too deep in a cell of the usual size. So this acceptor may really be shallow. It isn't known whether the defect can turn positive, since no starting structure put a second hole into the first one's distortion.", "At a charge of −1, it has 4 S at 2.23 to 2.26 Å, where Ge had 4 S at 2.20 to 2.25 Å. At a charge of 0 the defect has the localised hole. 30% of its orbital is on one Sn, with 39% in all on four S and 8% on another Sn, up to 5.1 Å away. The first Sn's 5 bonds to S, of 2.60 to 2.95 Å, shorten by between 0.08 and 0.16 Å. The Sn moves 0.22 Å relative to those neighbours.", "The following capture's numbers are only for information, and aren't settled, since the carrier is loosely trapped, and in GaN such a one's emission came out 0.8 eV too low. At a charge of 0 the defect can capture an electron from the conduction-band bottom, which frees 1.97 eV. The atoms then move, by 3.8 amu^½ Å in mass-weighted distance, and give 0.48 eV to phonons, so the emission peaks at 1.49 eV. Of that relaxation, 0.18 eV is the correction for the cell's size, mostly for the ions' polarisation beyond it. The motion and its forces are only those within the cell. By the forces that set off that motion, the phonons' mean energy is 26 meV, and so the Huang–Rhys factor is 18. That makes the band 0.27 eV wide at half its height in the cold, and 0.39 eV at 300 K. The two states' parabolas cross 1.1 eV up, which is the classical barrier to capture without light. Any error in HSE06's gap passes into these energies.", "With the Fermi level less than 1.31 eV below the conduction-band bottom its energy is below zero, so it would form until it had pushed the Fermi level back.", "The remaining notes are on the crystal's structure and ground state.", "Learned potentials relaxed some other structures of this formula and put them higher, and DFT didn't calculate them, so one may still be lower."]}, "run_times": {"this_property": ["Our DFT code, r²SCAN single point (20 atoms, 20 k-points): 8 s on 4 vCPUs (AMD EPYC).", "Our DFT code, r²SCAN single point (20 atoms, 90 k-points): 15 s on 16 vCPUs (AMD EPYC).", "Our DFT code, r²SCAN single point with band energies, 2 runs (20 atoms, 20 k-points): 9 s (bands at 30 k-points) and 16 s (bands at 78 k-points) on 16 vCPUs (AMD EPYC).", "Our DFT code, r²SCAN single point with band energies (20 atoms, 20 k-points, bands at 10 k-points): 10 s on 4 vCPUs (AMD EPYC).", "Our DFT code, HSE06 single point with band energies (20 atoms, 24 k-points, bands at 2 k-points): 2.1 min on 32 vCPUs (AMD EPYC).", "Our DFT code, r²SCAN single point with band energies (20 atoms, 40 k-points, bands at 4 k-points): 20 s on 4 vCPUs (AMD EPYC).", "Our DFT code, r²SCAN DFPT Γ-point phonons, permittivity and Born charges with their ground state (20 atoms, 32 k-points, further k-points of its own for the field's response): 88 s on 16 vCPUs (AMD EPYC).", "Our DFT code, r²SCAN DFPT Γ-point phonons with their ground state (20 atoms, 120 k-points): 2.5 min on 16 vCPUs (AMD EPYC).", "pydefect, finite-size charge corrections, 14 runs: 3 to 5 s each on 4 vCPUs (AMD EPYC), summing to 48 s.", "Its runs, timed or not, include those on the perfect crystal, and any on an element, but not those behind its hull of competing phases."]}}